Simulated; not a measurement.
{"formula": "NaCuCo2F8", "space_group": "Cmmm", "property": "orbital make-up of the electronic states", "method": {"name": "r²SCAN+U (U = 2.3 eV on Co), with Löwdin's projections of the states", "program": "our DFT code", "known_error": "In our tests on eleven compounds of Cr to Ni, VASP's U, which acts on other orbitals than our DFT code's, gave the d states 1 to 9 points more of the valence edge, in one made the lowest empty state another band's, and moved the d states' centre up by up to 0.4 eV and the anion's p down by up to 0.6 in the five where those were compared, while another choice of orbitals often changes a share by 10 to 60% of itself."}, "notes": ["Our DFT code projects the states on free atoms' orbitals, made orthogonal by Löwdin's method, and our own script averages over energy, so counts and shares are approximate.", "A shell's centre is the mean energy of the middle 80% of its filled states, over all its element's atoms, and its marks are the means around their 10% and 90% points. Its count includes its share of the bonds, so a formally empty shell has one too.", "What a shell has below the lowest energy that is counted, as in the 2s bands of N, O and F, is left out, so its count can be short.", "Energies are from the Fermi level, and states are counted down to −12 eV. A shell may have gaps between its marks, so its centre is a mean and needn't be a level. Weight in a distant band can pull a mark far out, and the centre too.", "The U lowers the filled states of the shell that it acts on and raises the empty ones, so these figures depend on its size.", "Densities of states are of both spins, and are converged to about 5%, except beside narrow peaks and in dips. Those at the Fermi level are averaged over about 0.1 eV, so beside a steep edge they take in its tail.", "The rest of the states lies in shells that aren't named, such as most elements' outer s, or in no orbital, as between the atoms. Most metals' empty p shells aren't projected on, so their neighbours' counts and shares take in part of that weight.", "The remaining notes are on the crystal's structure and ground state.", "r²SCAN+U can choose the wrong magnetic order, or give one to a crystal that really has none."], "caution": "The crystal's structure or ground state is in some doubt; see the notes after the results.", "structure": {"cell": {"a": 6.577, "b": 6.754, "c": 6.312}, "sites": [["Na", "2a", 0, 0, 0], ["Cu", "2d", 0, 0, 0.5], ["Co", "4l", 0, 0.5, 0.2519], ["F", "4i", 0, 0.3205, 0], ["F", "4j", 0, 0.3011, 0.5], ["F", "8o", 0.2008, 0, 0.2819]], "relaxed_in": "r²SCAN+U (U = 2.3 eV on Co)", "starting_structure": "a calculated one from the Alexandria database"}, "values": {"filled_shells": {"Cu 3d": {"electrons_per_atom": 8.8, "centre_eV": -3.69, "lower_mark_eV": -6.2, "upper_mark_eV": -1.9}, "Co 3d": {"electrons_per_atom": 7.0, "centre_eV": -2.86, "lower_mark_eV": -5.8, "upper_mark_eV": -0.4}, "F 2p": {"electrons_per_atom": 5.7, "centre_eV": -3.9, "lower_mark_eV": -6.0, "upper_mark_eV": -2.1}}, "states_at_the_fermi_level_per_eV_per_atom": 0.53, "mean_states_per_eV_per_atom_in_ranges_from_the_fermi_level": {"−1.5 to 0 eV": 0.37, "−0.3 to 0 eV": 0.44, "0 to 0.3 eV": 0.29, "0 to 1.5 eV": 0.11}, "shares_at_the_fermi_level_percent": {"Co 3d": 61, "F 2p": 23, "Cu 3d": 16, "the rest": 1}, "states_at_the_fermi_level_per_eV_per_atom_of_its_element": {"Cu 3d": 1.01, "Co 3d": 1.94, "F 2p": 0.18}}, "ground_state": {"method": "r²SCAN+U", "program": "our DFT code", "energy_above_hull_meV_per_atom": 30, "magnetic_order": "ferrimagnetic"}, "notes_on_the_results": {"notes": ["Within 1.5 eV of the Fermi level the density of states, per eV and atom and averaged over about 0.1 eV, is highest (0.57) at the lower end of that range. Within 1.5 eV of the Fermi level it is lowest (0.000) at the upper end of that range.", "The remaining notes are on the crystal's structure and ground state.", "The electrons with a U may settle in several states, and this is the lowest that a search found in this cell.", "The ground state's Fermi level lies about 0.3 eV below a gap of about 0.4 eV, with 1 hole between them for every 12 atoms.", "The crystal comes out as a metal with its U, which suits insulators: a U favours moments, and an order of charges or orbitals that would open a gap can be missed."]}, "run_times": {"this_property": ["Our DFT code, r²SCAN+U single point with density of states (12 atoms, 384 k-points, 2,156-point k-mesh for the density of states, spin-polarised): 93 s on 16 vCPUs (Intel Xeon)."]}}